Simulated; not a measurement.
{"formula": "Cs2ZnF4", "space_group": "I4/mmm", "property": "Bader charges", "method": {"name": "r²SCAN, with Bader's analysis of the density", "program": "our DFT code", "known_error": "In our tests on over 100 crystals, our DFT code's and VASP's mean charges of an element differed by 0.01 e in the median, and by about 0.3 e at most, in perchlorates, where our DFT code's match a calculation with all the electrons."}, "notes": ["A Bader charge is not an oxidation state: in a salt it's usually smaller, and in an alloy it also counts how the atoms share the space.", "Our own script averages the atoms' charges, and gives any maximum of the density on a bond between two like atoms of a non-metal or metalloid to those atoms.", "The remaining notes are on the crystal's structure and ground state.", "The gap of a halide in r²SCAN is typically 25 to 35% too narrow, by our tests."], "caution": "The crystal's structure or ground state is in some doubt; see the notes after the results.", "values": {"mean_charges_e": {"Cs": 0.91, "Zn": 1.49, "F": -0.83}, "mean_basin_volumes_Å3": {"Cs": 33.1, "Zn": 8.8, "F": 14.2}}, "structure": {"cell": {"a": 4.265, "c": 14.504}, "sites": [["Cs", "4e", 0, 0, 0.3526], ["Zn", "2a", 0, 0, 0], ["F", "4c", 0, 0.5, 0], ["F", "4e", 0, 0, 0.1359]], "relaxed_in": "r²SCAN", "starting_structure": "a calculated one, made by putting other elements into a structure from the Materials Project or the Crystallography Open Database and relaxing it with the learned potential PET-OMat"}, "ground_state": {"method": "r²SCAN", "program": "our DFT code", "energy_above_hull_meV_per_atom": 0, "magnetic_order": "none"}, "notes_on_the_results": {"notes": ["The remaining notes are on the crystal's structure and ground state.", "Learned potentials relaxed some other structures of this formula and put them higher, and DFT didn't calculate them, so one may still be lower."]}, "run_times": {"this_property": ["Our DFT code, r²SCAN single point with Bader charges (7 atoms, 288 k-points): 14 s on 4 vCPUs (Intel Xeon)."]}}